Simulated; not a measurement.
{"formula": "TaNiGa", "space_group": "F-43m", "property": "large polarons", "method": {"name": "r²SCAN, by Fröhlich's model and Feynman's solution of it, from the band masses, the Born charges and the vibrations at Γ", "program": "dft", "known_error": "In our tests on six simple semiconductors and halides, the electrons' coupling lay within 20% of the value that follows from measurements in five (listed by Devreese, arXiv:cond-mat/0004497) and was half of it in CuCl (whose measured phonon we took from memory), and holes, edges of d or f bands and compounds of Pb, Bi or Po weren't tested."}, "notes": ["Spin–orbit coupling is left out. Where an edge is made of the levels of Ta, other than s levels, it can change that carrier's mass severalfold, and the other values change with the mass.", "Masses are in electron masses, at the polar phonons' energy from each band edge, and α is the Fröhlich coupling. The model leaves out short-range forces, which can trap a carrier whatever its α.", "The remaining notes are on the crystal's structure and ground state.", "In an intermetallic compound, boride, carbide or silicide of a transition metal, the gap in r²SCAN can be too wide as well as too narrow.", "With spin–orbit coupling a gap in r²SCAN is usually too narrow, so it needn't be nearer the real one than the gap without."], "caution": "Some of these results are doubtful; see the notes after them.", "structure": {"cell": {"a": 5.699}, "sites": [["Ta", "4a", 0, 0, 0], ["Ni", "4c", 0.25, 0.25, 0.25], ["Ga", "4b", 0.5, 0.5, 0.5]], "relaxed_in": "r²SCAN", "starting_structure": "a calculated one from the Alexandria database"}, "values": {"electron_frohlich_coupling": 0.115, "electron_polaron_binding_meV": 4.2, "electron_polaron_mass_m_e": 0.43, "hole_frohlich_coupling": 0.091, "hole_polaron_binding_meV": 3.3, "hole_polaron_mass_m_e": 0.3, "mean_longitudinal_polar_phonon_meV": 37}, "ground_state": {"method": "r²SCAN", "program": "dft", "energy_above_hull_meV_per_atom": 0, "magnetic_order": "none"}, "notes_on_the_results": {"notes": ["ε∞ is 24.24 and ε₀ is 30.7, and 1/ε∞ − 1/ε₀, as a mean over directions, is 0.00864. The longitudinal polar modes that screen most lie at about 38 meV.", "Electrons, at X: the conductivity mass is 0.42, and α uses ⟨√m⟩² = 0.48. Summed over the polar modes, α is 0.12, and with a mean phonon of 37 meV the length √(ħ/2mω) is 14.7 Å. The polaron is bound by 4.2 meV, and its mass is 0.43. With the band's anisotropy, the coupling is taken to add to the polaron's mass as α = 0.14 would in a round band. By direction and band, the masses run from about 0.28 to 1.7 or more, so one mass stands for them only roughly.", "Holes, at X: the conductivity mass is 0.29, and α uses ⟨√m⟩² = 0.30, over 2 bands. Summed over the polar modes, α is 0.09, and with a mean phonon of 37 meV the length √(ħ/2mω) is 18.7 Å. The polaron is bound by 3.3 meV, and its mass is 0.30. By direction and band, the masses run from about 0.11 to 0.63 or more, so one mass stands for them only roughly.", "With so narrow a calculated gap, ε∞ and a light band's mass can be far off, and the polarons' values with them."]}, "run_times": {"this_property": ["r²SCAN DFPT Γ-point phonons, permittivity and Born charges with their ground state (3 atoms, 9×9×9 k-mesh, 13×13×13 k-mesh for the density and further k-points of its own for the field's response): 50 s on 4 vCPUs (AMD EPYC).", "r²SCAN single point with band energies (3 atoms, 8×8×8 k-mesh, bands at 56 k-points): 6 s on 4 vCPUs (AMD EPYC).", "Together these used 3.7 vCPU-minutes."]}}